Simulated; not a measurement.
{"formula": "TiPdPtCu", "space_group": "I-4m2", "property": "Bader charges", "method": {"name": "r²SCAN, with Bader's analysis of the density", "program": "our DFT code", "known_error": "In our tests on over 100 crystals, our DFT code's and VASP's mean charges of an element differed by 0.01 e in the median, and by about 0.3 e at most, in perchlorates, where our DFT code's match a calculation with all the electrons."}, "notes": ["A Bader charge is not an oxidation state: in a salt it's usually smaller, and in an alloy it also counts how the atoms share the space.", "Our own script averages the atoms' charges, and gives any maximum of the density on a bond between two like atoms of a non-metal or metalloid to those atoms.", "Electrons between the atoms, as in an electride, count as an atom's unless the density has a maximum there.", "The values leave out spin–orbit coupling."], "values": {"mean_charges_e": {"Ti": 1.6, "Pd": -0.55, "Pt": -1.08, "Cu": 0.03}, "mean_basin_volumes_Å3": {"Ti": 9.2, "Pd": 16.3, "Pt": 19.5, "Cu": 11.7}}, "structure": {"cell": {"a": 3.92, "c": 7.366}, "sites": [["Ti", "2a", 0, 0, 0], ["Pd", "2c", 0, 0.5, 0.25], ["Pt", "2d", 0, 0.5, 0.75], ["Cu", "2b", 0, 0, 0.5]], "relaxed_in": "r²SCAN", "starting_structure": "a calculated one from the Alexandria database"}, "ground_state": {"method": "r²SCAN", "program": "our DFT code", "energy_above_hull_meV_per_atom": 0, "magnetic_order": "none"}, "run_times": {"this_property": ["Our DFT code, r²SCAN single point with Bader charges (4 atoms, 3,888 k-points): 45 s on 4 vCPUs (AMD EPYC)."]}}